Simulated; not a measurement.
{"formula": "Sr2CuO3", "space_group": "Immm", "property": "electronic permittivity and Born charges", "method": {"name": "HSE06 perturbation theory, with the ions held, on the structure from r²SCAN, in its magnetic order and averaged over that order's domains", "program": "dft", "known_error": "In our tests of HSE06 on 15 magnetic insulators, beside four in which it gave no value or didn't finish, the electronic permittivity was typically 6% from the measured one, and no crystal's mean error was much over 10%, except in two compounds of Eu, whose values were 20 and 51% too high."}, "notes": ["The indices and the reflectance, at normal incidence, hold well below the gap and above the vibrations, and the polarisability is by Clausius and Mossotti's relation. A single permittivity is a mean over directions, and the single index and the reflectance follow from the mean electronic permittivity. The principal indices are listed lowest first, and the birefringence is their spread.", "Tensors have x along a and y in the plane of a and b, and a Born tensor is that of the atom at its site's listed position, with a row for each direction of the field. An element's sites are numbered in the structure's order.", "The structure's stability wasn't tested in HSE06.", "The remaining notes are on the crystal's structure and ground state.", "r²SCAN can choose the wrong magnetic order, or give one to a crystal that really has none."], "caution": "Some of these results are doubtful; see the notes after them.", "values": {"electronic_permittivity": 4.17, "refractive_index": 2.04, "principal_refractive_indices": [1.875, 2.033, 2.208], "birefringence": 0.333, "reflectance_below_the_gap": 0.117, "electronic_polarisability_Å3_per_formula_unit": 10.7, "electronic_permittivity_tensor": [[3.51, 0, 0], [0, 4.87, 0], [0, 0, 4.13]], "born_charges_e": [{"site": "Sr", "mean": 2.45, "tensor": [[2.58, 0, 0], [0, 2.3, 0], [0, 0, 2.49]]}, {"site": "Cu", "mean": 1.62, "tensor": [[0.25, 0, 0], [0, 2.6, 0], [0, 0, 2.01]]}, {"site": "O1", "mean": -2.11, "tensor": [[-1.64, 0, 0], [0, -3.12, 0], [0, 0, -1.57]]}, {"site": "O2", "mean": -2.21, "tensor": [[-1.88, 0, 0], [0, -2.03, 0], [0, 0, -2.71]]}]}, "structure": {"cell": {"a": 3.51, "b": 3.915, "c": 12.639}, "sites": [["Sr", "4i", 0, 0, 0.3528], ["Cu", "2a", 0, 0, 0], ["O", "2d", 0.5, 0, 0.5], ["O", "4i", 0, 0, 0.1544]], "relaxed_in": "r²SCAN", "starting_structure": "a measured one from the Crystallography Open Database"}, "ground_state": {"method": "r²SCAN", "program": "dft", "energy_above_hull_meV_per_atom": 0, "magnetic_order": "antiferromagnetic"}, "notes_on_the_results": {"notes": ["Where the gap without exact exchange is narrow or closed, as it is here, HSE06's electronic permittivity can be far off.", "The remaining notes are on the crystal's structure and ground state.", "Without a U, the gap in r²SCAN of a compound with moments on an open d shell can be several times too narrow."]}, "run_times": {"this_property": ["HSE06 single point (12 atoms, 48 k-points, spin-polarised): 2.8 min on 16 vCPUs (AMD EPYC).", "HSE06 DFPT permittivity and Born charges with their ground state (12 atoms, 48 k-points, spin-polarised): 12 min on 16 vCPUs (AMD EPYC).", "Together these used 3.9 vCPU-hours."]}}